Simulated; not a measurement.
{"formula": "Na3La2YSe6", "space_group": "C2/m", "property": "band gap", "method": {"name": "HSE06, without phonons or spin–orbit coupling, but for the values that name the coupling", "program": "dft", "known_error": "In our tests on 150 semiconductors to which it gave 1 to 4 eV, HSE06 missed the measured gap by 0.3 eV on average, and was up to about 1 eV too narrow in ionic ones."}, "notes": ["HSE06's band edges were sought on its k-mesh, at points where the ground state's bands lie at or near their edges, and where its own levels pointed to a narrower gap. So a place that symmetry doesn't fix is usually taken from those bands, and is only rough.", "In our tests on 16 gaps under 4 eV, HSE06 with the coupling was 0.2 eV narrower than measured on average, and it can be 1 eV narrower in an ionic crystal.", "Coordinates of k are in the reciprocal axes of the conventional cell."], "structure": {"cell": {"a": 18.441, "b": 4.269, "c": 8.456, "beta": 102.3}, "sites": [["Na", "2a", 0, 0, 0], ["Na", "4i", 0.3337, 0, 0.6672], ["La", "4i", 0.3352, 0, 0.171], ["Y", "2c", 0, 0, 0.5], ["Se", "4i", 0.16, 0, 0.5798], ["Se", "4i", 0.168, 0, 0.0796], ["Se", "4i", 0.5004, 0, 0.2673]], "relaxed_in": "r²SCAN+rVV10", "starting_structure": "a calculated one from the Alexandria database"}, "values": {"band_gap_eV": 2.77, "gap_type": "indirect", "valence_top_at": "near k = (0.09, 0.13, 0.01)", "conduction_bottom_at": "zone-boundary point k = (1, 0, 0)", "least_direct_gap_eV": 2.9, "least_direct_gap_at": "near k = (0.5, 0, 0.07)", "band_gap_with_spin_orbit_eV": 2.68}, "ground_state": {"method": "r²SCAN+rVV10", "program": "dft", "energy_above_hull_meV_per_atom": 8, "band_gap_eV": 2.37, "magnetic_order": "none"}, "notes_on_the_results": {"notes": ["The gap with spin–orbit coupling is HSE06's, less the 0.09 eV that the coupling takes from the gap in r²SCAN on this structure."]}, "run_times": {"this_property": ["HSE06 single point with band energies (12 atoms, 36 k-points, bands at 7 k-points): 24 s on 16 vCPUs (AMD EPYC).", "r²SCAN single point, 2 runs (12 atoms): 13 s (36 k-points) and 25 s (135 k-points) on 4 vCPUs (Intel Xeon).", "r²SCAN single point with band energies, 2 runs (12 atoms, 36 k-points): 9 s (bands at 87 k-points) and 11 s (bands at 64 k-points) on 16 vCPUs (AMD EPYC).", "r²SCAN single point with band energies (12 atoms, 36 k-points, bands at 41 k-points): 42 s on 4 vCPUs (Intel Xeon).", "r²SCAN+SOC single point with band energies (12 atoms, 36 k-points, with a search for the band edges over many further k-points): 15 s on 16 vCPUs (AMD EPYC).", "Together these used 21 vCPU-minutes.", "Of these, the runs added for a study of the band edges with spin–orbit coupling (methods run: r²SCAN, r²SCAN+SOC) used 15 vCPU-minutes.", "A calculation may also rest on runs that weren't added for it."]}}